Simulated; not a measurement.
{"formula": "HfTaGa", "space_group": "Fmmm", "property": "Bader charges", "method": {"name": "r²SCAN, with Bader's analysis of the density", "program": "our DFT code", "known_error": "In our tests on over 100 crystals, our DFT code's and VASP's mean charges of an element differed by 0.01 e in the median, and by about 0.3 e at most, in perchlorates, where our DFT code's match a calculation with all the electrons."}, "notes": ["A Bader charge is not an oxidation state: in a salt it's usually smaller, and in an alloy it also counts how the atoms share the space.", "Our own script averages the atoms' charges, and gives any maximum of the density on a bond between two like atoms of a non-metal or metalloid to those atoms.", "Electrons between the atoms, as in an electride, count as an atom's unless the density has a maximum there.", "The values leave out spin–orbit coupling."], "values": {"mean_charges_e": {"Hf": 1.12, "Ta": 0.21, "Ga": -1.33}, "mean_basin_volumes_Å3": {"Hf": 15.8, "Ta": 19.8, "Ga": 18.3}}, "structure": {"cell": {"a": 5.169, "b": 9.023, "c": 9.236}, "sites": [["Hf", "8h", 0, 0.1567, 0], ["Ta", "8i", 0, 0, 0.3487], ["Ga", "8f", 0.25, 0.25, 0.25]], "relaxed_in": "r²SCAN", "starting_structure": "a calculated one from the Open Quantum Materials Database"}, "ground_state": {"method": "r²SCAN", "program": "our DFT code", "energy_above_hull_meV_per_atom": 28, "magnetic_order": "none"}, "run_times": {"this_property": ["Our DFT code, r²SCAN single point with Bader charges (6 atoms, 864 k-points): 29 s on 4 vCPUs (AMD EPYC)."]}}